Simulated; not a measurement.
{"formula": "Nb2Cu2GeSi", "space_group": "P4mm", "property": "Bader charges", "method": {"name": "r²SCAN, with Bader's analysis of the density", "program": "our DFT code", "known_error": "In our tests on over 100 crystals, our DFT code's and VASP's mean charges of an element differed by 0.01 e in the median, and by about 0.3 e at most, in perchlorates, where our DFT code's match a calculation with all the electrons."}, "notes": ["A Bader charge is not an oxidation state: in a salt it's usually smaller, and in an alloy it also counts how the atoms share the space.", "Our own script averages the atoms' charges, and gives any maximum of the density on a bond between two like atoms of a non-metal or metalloid to those atoms.", "Electrons between the atoms, as in an electride, count as an atom's unless the density has a maximum there."], "structure": {"cell": {"a": 3.587, "c": 6.683}, "sites": [["Nb", "1a", 0, 0, 0], ["Nb", "1b", 0.5, 0.5, 0.2713], ["Cu", "2c", 0.5, 0, 0.6479], ["Ge", "1a", 0, 0, 0.3981], ["Si", "1b", 0.5, 0.5, 0.8813]], "relaxed_in": "r²SCAN", "starting_structure": "a calculated one from the Open Quantum Materials Database"}, "values": {"mean_charges_e": {"Nb": 0.94, "Cu": -0.17, "Ge": -0.86, "Si": -0.68}, "mean_basin_volumes_Å3": {"Nb": 15.1, "Cu": 11.8, "Ge": 16.8, "Si": 15.3}}, "ground_state": {"method": "r²SCAN", "program": "our DFT code", "energy_above_hull_meV_per_atom": 0, "magnetic_order": "none"}, "run_times": {"this_property": ["Our DFT code, r²SCAN single point with Bader charges (6 atoms, 980 k-points): 31 s on 4 vCPUs (AMD EPYC)."]}}